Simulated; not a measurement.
{"fragment": "CHCHC(C)O", "formula": "C4H2O", "face": "Ru(10-15)", "about": "Part of a network of reactions for the thermal atomic layer deposition of Ru on itself. The slab was cut from the crystal at rev-vdW-DF2's lattice (a = 2.711, c = 4.276 Å), and is 7.2 Å thick, with its lowest 50% of atoms held. It has narrow (0001) terraces, between steps of both close-packed sorts. In rev-vdW-DF2's tests of this slab with Cl, CO and an adatom, a finer k-mesh than the energies' moved an energy of adsorption by up to 0.01 eV (0.6%), a wider cell (where the site was the same) by 0.01 eV (0.6%), and more held layers by 0.13 eV (7.0%), where the percentages are of those energies' mean size.", "method": "Plane-wave PAW DFT. rev-vdW-DF2 made the structures and vibrations, from starts that learned potentials proposed, and r²SCAN+rVV10, optB88-vdW and RPBE are single points on those structures. optB88-vdW is close kin to rev-vdW-DF2, so their agreement shows little, and RPBE has no dispersion, so it binds large fragments too weakly. A star marks what is adsorbed. Each fragment is alone in its cell on a clean face, where a film that grows is crowded and rough. Energies are electronic, with no zero-point energy unless they say so. The slab is Ru80, with its lowest 40 atoms held, in a cell of 1.35 nm² by 22.5 Å, with a dipole correction. Its k-mesh is 2×2 shifted for structures and 3×3 for energies, which are extrapolated from a Gaussian smearing of 0.2 eV. Each energy had a search for lower electronic states. rev-vdW-DF2's also tested for a magnet, and the other methods have spin only where it found one. Free molecules and solids were relaxed in rev-vdW-DF2 too, in cells and meshes of their own, and each method has one cutoff for them and the slab. Atoms count as bonded within 1.22 times the sum of their covalent radii plus 0.1 Å, and hollows of different stacking aren't told apart. Wavenumbers are with the slab held still, so by the reduced mass the stretch of a bond to one of its atoms is too low, by up to about half where that atom is much the lighter.", "search": "The learned potential PET-MAD relaxed 112 starts, which were made by docking it at random sites. It then tried 96 changes to the lowest. Another learned potential relaxed 144 more starts. DFT relaxed 5 of the proposed structures.", "known_errors": ["Against 9 binding energies of H, O and small molecules on Ru, Rh and Ir, derived from measurements, the mean absolute error was 0.33 eV (29% of the mean size) in rev-vdW-DF2, 0.49 (43%) in r²SCAN+rVV10, 0.33 (29%) in optB88-vdW and 0.29 (25%) in RPBE. In rev-vdW-DF2, all of them were too strong. RPBE's error is mostly that of NH₃ and two alkanes, which it binds too weakly or not at all. In rev-vdW-DF2, 7 differences between them of over 0.2 eV (0.61 on average) were 25% off, and 100% had the right sign. So rev-vdW-DF2 missed our pass mark (0.2 eV and 25%, with differences under 50% off and 85% right in sign). Trends between faces are barely tested. No measured case had a halogen, a precursor or a large ligand, or was on Mo or a compound.", "A random 75 early fragments were searched again, about three times as hard and from another seed. In rev-vdW-DF2 that found a state over 0.1 eV lower (3% of a mean formation energy) in 6 of them, by at most 0.8 eV. The larger ones among them had had about 50 to 65 starts on PET-MAD, where later ones have 112."], "first_starts_that_became_something_else_on_PET-MAD": {"CHCHCCO*": 3, "C2H2* + CCO*": 2, "CHCC(C)O* + H*": 1, "cyclo[C(O)CCHCH]*": 1}, "formation_energy_eV": {"reaction": "4 CH4(g) + H2O(g) → CHCHC(C)O* + 8 H2(g)", "rev-vdW-DF2": 3.52, "r²SCAN+rVV10": 3.91, "optB88-vdW": 3.69, "RPBE": 5.43, "range": "1.91 eV, 46% of their mean size (0.39 eV without RPBE)", "signs": "agree"}, "in_rev-vdW-DF2": {"bonded": "C to 3 Ru (×2); C to 1 Ru (×2); O to 1 Ru; H to 1 Ru", "bonds_to_the_slab_Å": {"C1–Ru(s)": [2.0, 2.0, 2.11], "C2–Ru(s)": [2.41], "O3–Ru(s)": [1.99], "C4–Ru(s)": [2.38], "C6–Ru(s)": [2.07, 2.15, 2.18], "H7–Ru(s)": [2.0]}, "own_bonds_Å": {"C1–C2": 1.45, "C2–O3": 1.33, "C2–C4": 1.47, "C4–H5": 1.09, "C4–C6": 1.43, "C6–H7": 1.15}, "bader_charge_e": -1.31, "bader_charges_e": {"C1": -0.51, "C2": 0.61, "O3": -1.04, "C4": -0.06, "H5": 0.07, "C6": -0.4, "H7": 0.01}, "work_function_eV": {"clean": 4.87, "with_it": 4.78}, "d_band_centre_of_the_bonded_atoms_when_clean_eV": -1.47, "largest_move_of_a_slab_atom_Å": 0.14, "wavenumbers_cm-1": "145 205 296 332 377 401 471 486 574 588 634 663 790 917 1062 1152 1213 1235 1324 2436 3062", "poses_and_their_eV_above_it_on_the_structures_mesh": [["C to 3 Ru (×2); C to 1 Ru (×2); O to 1 Ru; H to 1 Ru", 0.0], ["C to 3 Ru; C to 1 Ru (×2); O to 2 Ru; C to 2 Ru", 0.27], ["C to 3 Ru; C to 1 Ru (×2); O to 1 Ru; C to 2 Ru", 0.29], ["C to 4 Ru; O to 1 Ru; C to 1 Ru", 0.61], ["C to 4 Ru; O to 1 Ru; C to 2 Ru", 0.63]], "structure_Å": "C1 0.00 0.00 0.00; C2 0.46 -1.04 0.90; O3 1.67 -1.07 1.45; C4 -0.59 -1.98 1.31; H5 -0.37 -2.69 2.11; C6 -1.90 -1.59 0.91; H7 -2.73 -1.83 1.67; Ru(s) 0.28 1.37 -1.44; Ru(s) 0.58 -1.39 -1.48; Ru(s) -1.89 -0.22 -0.64; Ru(s) 2.91 -1.11 -0.12; Ru(s) -1.46 -2.98 -0.67; Ru(s) -3.86 -1.85 0.01"}, "run_times": ["a search for a fragment's poses with the learned potential PET-MAD (87 atoms): 1,055 s on 16 vCPUs (Intel Xeon).", "relaxations with a learned potential, and not DFT (87 atoms): 23 s on one shared H100.", "rev-vdW-DF2 relaxation of a slab, 6 runs (80 to 87 atoms): 45 to 179 s each on 16 vCPUs (AMD EPYC).", "rev-vdW-DF2 single point on a slab, with a search for lower electronic states, 3 runs (80 to 87 atoms): 29 to 803 s each on 16 vCPUs (AMD EPYC).", "r²SCAN+rVV10 single point on a slab, with a search for lower electronic states, 2 runs (80 to 87 atoms): 156 to 237 s each on 16 vCPUs (AMD EPYC).", "optB88-vdW single point on a slab, with a search for lower electronic states, 2 runs (80 to 87 atoms): 54 to 75 s each on 16 vCPUs (AMD EPYC).", "RPBE single point on a slab, with a search for lower electronic states, 2 runs (80 to 87 atoms): 37 to 58 s each on 16 vCPUs (AMD EPYC).", "rev-vdW-DF2 force constants of an adsorbate by finite differences in the DFT code, 2 runs (87 atoms): 349 to 454 s each on 16 vCPUs (AMD EPYC)."]}